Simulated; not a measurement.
{"formula": "TiAl", "space_group": "I4_1/amd", "property": "plasma frequency and Fermi velocity", "method": {"name": "r²SCAN", "program": "The DFT code and BoltzTraP2 26.3.1", "known_error": "In our tests on 28 metals, its plasma frequencies missed the measured ones by 13% in the median and were mostly too high, most of all in the magnets Fe and FeSn, at 1.7 and 2.6 times the measured."}, "notes": ["BoltzTraP2 interpolated the bands from 278 irreducible k-points. The sums over the Fermi surface are at 300 K, without spin–orbit coupling. The plasma frequency is Drude's, unscreened. All electrons are taken to have one mean free path λ, which isn't calculated. Correlations that make electrons heavier are left out."], "caution": "The crystal's structure or ground state is in some doubt; see the notes after the results.", "structure": {"origin_choice": 2, "cell": {"a": 3.842, "c": 8.79}, "sites": [["Ti", "4a", 0, 0.75, 0.125], ["Al", "4b", 0, 0.25, 0.375]], "relaxed_in": "r²SCAN", "starting_structure": "a calculated one from the Alexandria database"}, "values": {"plasma_frequency_eV": 2.89, "rms_fermi_velocity_1e5_m_per_s": 3.6, "resistivity_times_mean_free_path_1e-16_ohm_m2": 22.6, "lowest_plasma_frequency_eV": 2.74, "highest_plasma_frequency_eV": 3.19, "resistivity_times_mean_free_path_along_best_axis_1e-16_ohm_m2": 18.2, "resistivity_times_mean_free_path_along_worst_axis_1e-16_ohm_m2": 25.8}, "ground_state": {"method": "r²SCAN", "program": "dft", "energy_above_hull_meV_per_atom": 43, "magnetic_order": "none"}, "notes_on_the_results": {"notes": ["The plasma frequency is 2.74 eV in the ab plane and 3.19 along c, with a root mean square of 2.89. On their own k-mesh, these sums have 0.40 states per eV and atom at the Fermi level.", "The resistivity times λ is 25.8 × 10⁻¹⁶ Ω m² in the ab plane and 18.2 along c, with a harmonic mean of 22.6.", "The remaining notes are on the crystal's structure and ground state.", "The crystal lies 43 meV per atom above another structure of this formula, one from the Materials Project in space group P4/mmm."]}, "run_times": {"this_property": ["r²SCAN single point with band energies, 3 runs (4 atoms, 800 k-points): from 7 s (bands at 114 k-points) to 9 s (bands at 320 k-points) on 4 vCPUs (AMD EPYC), summing to 24 s.", "BoltzTraP2, band interpolation and Boltzmann transport, 2 runs (4 atoms, 6 bands): 5 s (114 irreducible k-points) and 5 s (278 irreducible k-points) on 4 vCPUs (AMD EPYC).", "Together these used 2.3 vCPU-minutes."]}}